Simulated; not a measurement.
{"formula": "Ga4SnSe7", "space_group": "Pc", "property": "the gap, split-off energies, and Rashba and valley splittings of an insulator", "method": {"name": "a study of the band edges with spin–orbit coupling, starting from the crystal as relaxed in r²SCAN+rVV10", "program": "dft", "settings": {"functional": "r2SCAN"}, "run_in": "r²SCAN with spin–orbit coupling", "as_run": ["The DFT code calculated the crystal again in r²SCAN with spin–orbit coupling, self-consistently and with no atom moved."], "in_general": "The DFT code finds the band edges self-consistently with spin–orbit coupling, on the ground state's structure. A Rashba or other linear coefficient is half the slope at which the spins' branches part, from where time reversal joins them. In r²SCAN, split-off energies lie typically 5% under the measurements in Carrier and Wei (arXiv:cond-mat/0403409). One giant Rashba splitting matches Sakano's photoemission (arXiv:1205.3005). The gaps are too narrow. The DFT code gives the levels and spins. Our own scripts take their differences and slopes, and take the crystal field out of a split-off energy by Hopfield's model."}, "notes": ["The DFT code calculated the crystal again in r²SCAN with spin–orbit coupling, self-consistently and with no atom moved."], "values": {"band_gap_with_spin–orbit_coupling_in_r²SCAN_in_eV": 2.14, "split-off_energy_of_the_valence_edge_in_r²SCAN_in_eV": null, "spin_splitting_at_the_valence_edge_in_r²SCAN_in_meV": 14, "linear_coefficient_of_the_valence_edge's_spin_splitting_in_r²SCAN_in_eV_Å": 0.07, "share_of_Rashba's_pattern_in_the_valence_edge's_spins_in_r²SCAN_in_%": 38, "share_of_the_valence_edge's_spins_on_one_axis_in_r²SCAN_in_%": 61, "overall_share_of_the_valence_edge's_spins_on_one_axis_in_r²SCAN_in_%": 61, "split-off_energy_of_the_conduction_edge_in_r²SCAN_in_eV": null, "spin_splitting_at_the_conduction_edge_in_r²SCAN_in_meV": 0, "linear_coefficient_of_the_conduction_edge's_spin_splitting_in_r²SCAN_in_eV_Å": 0.13, "share_of_Rashba's_pattern_in_the_conduction_edge's_spins_in_r²SCAN_in_%": 81, "share_of_the_conduction_edge's_spins_on_one_axis_in_r²SCAN_in_%": 88, "overall_share_of_the_conduction_edge's_spins_on_one_axis_in_r²SCAN_in_%": 88, "valley_splitting_of_the_valence_edge_in_r²SCAN_in_meV": 0}, "structure": {"cell": {"a": 7.592, "b": 6.676, "c": 13.044, "beta": 106.78}, "sites": [["Ga", "2a", 0, 0.0614, 0], ["Ga", "2a", 0.2489, 0.4238, 0.5076], ["Ga", "2a", 0.3726, 0.2476, 0.2429], ["Ga", "2a", 0.5031, 0.073, 0.0028], ["Sn", "2a", 0.847, 0.3685, 0.1936], ["Se", "2a", 0.0909, 0.0583, 0.194], ["Se", "2a", 0.2115, 0.2444, 0.9232], ["Se", "2a", 0.3727, 0.413, 0.695], ["Se", "2a", 0.487, 0.2683, 0.4393], ["Se", "2a", 0.6096, 0.0537, 0.1965], ["Se", "2a", 0.7293, 0.2676, 0.9535], ["Se", "2a", 0.9539, 0.2745, 0.4344]], "relaxed_in": "r²SCAN+rVV10", "starting_structure": "a measured one from the Crystallography Open Database"}, "notes_on_the_results": {"notes": ["Band gap with the coupling: 2.14 eV, indirect, from a point near k = (0.42, 0, −0.17) to Γ, against 2.16 eV without it. At the conduction edge's k-point the direct gap is only 31 meV wider. Here k is in the reciprocal axes of the conventional cell.", "Without the coupling, neither edge is a threefold level that lies clear of the other bands, so no split-off energy is given.", "Spins at the valence edge: the band's two branches lie 14 meV apart. The edge lies 0.125 Å⁻¹ from the zone-boundary point k = (0.5, 0, 0), where time reversal makes them meet, and 9.2 meV higher than the band there. Near that point they part by 2αk, with a linear coefficient α of 0.07 eV Å along [3 0 2], 0.06 along [0 1 0], and next to nothing at right angles to both. The spins mix Rashba's pattern with Dresselhaus's. Their component along any one axis makes up at most 61% of their squared length, with each direction of k weighted by its splitting squared. Rashba's pattern makes up 38% of the spins' squared length, with the same weights.", "Spins at the conduction edge: the band's two branches lie within 1 meV of each other. Near Γ they part by 2αk, with a linear coefficient α of 0.13 eV Å roughly along [1 0 0], 0.05 along [0 1 0], and next to nothing at right angles to both. The spins mix Rashba's pattern with Dresselhaus's. Their component along any one axis makes up at most 88% of their squared length, with each direction of k weighted by its splitting squared. Rashba's pattern makes up 81% of the spins' squared length, with the same weights."]}, "run_times": {"this_calculation": ["r²SCAN single point (24 atoms, 18 k-points): 22 s on 4 vCPUs (AMD EPYC).", "r²SCAN single point (24 atoms, 72 k-points): 27 s on 16 vCPUs (AMD EPYC).", "r²SCAN single point with band energies, 2 runs (24 atoms, 18 k-points): 24 s (bands at 21 k-points) and 36 s (bands at 68 k-points) on 16 vCPUs (AMD EPYC).", "r²SCAN+SOC single point with band energies (24 atoms, 18 k-points, with a search for the band edges over many further k-points): 5.5 min on 16 vCPUs (AMD EPYC).", "Together these used 1.9 vCPU-hours."]}}